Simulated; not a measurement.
{"series": "On InF₃(01-12), a reagent hands one Cl to one In atom, and leaves with one of the surface's halogen atoms", "what_changes": "the reagent", "about": "These values are gathered from the members' own records, and the series may have further members that aren't given here. A pair of members is compared in the methods that have both. The methods disagree on it if two put it in opposite orders, each by more than any stated margin, and it's otherwise too close to tell if one is within that margin. Signs are counted likewise. A percentage is null where the mean size is within the margin. Agreement between methods doesn't show that they're right.", "quantities": [{"quantity": "the barrier from the lowest earlier minimum on the surface to the saddle, in eV", "methods_and_checks": ["A model of a step in thermal atomic layer etching. Materials and reagents are varied systematically, so this pair needn't be a known or workable etch. A star marks what is bound to the surface. Each gas is the one written molecule, though some would condense or form dimers, as those of Al and Ga do strongly. Plane-wave PAW DFT on slabs in the DFT code, with no zero-point terms. A learned potential proposed the structures, r²SCAN+rVV10 converged them, and any other method is a single point on those. This sort missed our check against the temperatures at which chlorosilanes begin to exchange Cl for F on fluoride powders, which tests only an order. Over 14 cases, the path's highest point over the free reagent in r²SCAN+rVV10 put 16 of 22 like pairs (73%) in the measured order, where the mark was 75% and chance gives 50%. No other reagent or sort of surface was tested. Si(CH₃)₄, which doesn't react, lay above SiCl₄ on 5 of the 5 fluorides that have both values, where the mark was 5 of 6. No single step's measured barrier was found. RPBE has no dispersion term, so can put a state that dispersion binds, as it does a large adsorbed molecule, far too high. The methods' agreement is therefore also counted without it. A search with twice the effort and another seed led DFT to a highest saddle or a product over 0.1 eV lower in 8 of 28 repeated cases (by up to 1.19 eV), and to another sort of outcome in 3. On bare oxides alone, it found a lower one in 4 of 7. "], "members": [{"member": "AlCl(CH₃)₂", "note": "F* + AlCl(CH₃)₂ → Cl* + AlF(CH₃)₂. Al goes to a bridging F of the same In atom. The Al–F bond is already made at the path's start, and its forming may have a barrier. In r²SCAN+rVV10 this path's own products lie 1.1 eV above the saddle. No path was converged up to one of its minima, so a higher saddle may lie there. Other bonds have also changed by the path's end. Another bond has changed by its saddle, so its barrier may be partly another reaction's. Its own record lists a doubt. It counts from the gas bound at another site. Its saddle is very loose, or another motion's. ", "r²SCAN+rVV10": 0.82, "HSE06-D3(BJ)": 0.99, "rev-vdW-DF2": 0.94, "RPBE": 1.44, "ωB97M-V": 0.85}, {"member": "AlCl₂(CH₃)", "note": "F* + AlCl₂(CH₃) → Cl* + AlFCl(CH₃). Al goes to a bridging F that isn't bonded to that In atom. A path with no barrier was found. "}, {"member": "AlCl₃", "note": "F* + AlCl₃ → Cl* + AlFCl₂. Al goes to a bridging F that isn't bonded to that In atom. The Al–F bond is already made at the path's start, and its forming may have a barrier. In r²SCAN+rVV10 this path's own products lie 1.4 eV above the saddle. In r²SCAN+rVV10 another proposed path, which wasn't followed, has a saddle 0.3 eV lower. Its own record lists a doubt.", "r²SCAN+rVV10": 0.61, "HSE06-D3(BJ)": 0.65, "rev-vdW-DF2": 0.59, "RPBE": 0.63, "ωB97M-V": 0.57}, {"member": "BCl₃", "note": "F* + BCl₃ → Cl* + BFCl₂. B goes to a bridging F of the same In atom. DFT also followed a path whose top lies 0.59 eV lower. Its own record lists a doubt. Its saddle is very loose, or another motion's.", "r²SCAN+rVV10": 0.15, "HSE06-D3(BJ)": 0.17, "rev-vdW-DF2": 0.13, "RPBE": 0.03, "ωB97M-V": 0.12}, {"member": "CCl₄", "note": "F* + CCl₄ → Cl* + CFCl₃. C goes to a bridging F of the same In atom. Its path's highest saddle is another motion's."}, {"member": "GaCl₃", "note": "F* + GaCl₃ → Cl* + GaFCl₂. Ga goes to a bridging F of the same In atom. The Ga–F bond is already made at the path's start, and its forming may have a barrier. In r²SCAN+rVV10 this path's own products lie 1.1 eV above the saddle. No path was converged up to one of its minima, so a higher saddle may lie there. Its own record lists a doubt.", "r²SCAN+rVV10": 0.74, "HSE06-D3(BJ)": 0.85, "rev-vdW-DF2": 0.76, "RPBE": 1.09, "ωB97M-V": 0.75}, {"member": "GeCl₄", "note": "F* + GeCl₄ → Cl* + GeFCl₃. Ge goes to a bridging F of the same In atom.", "r²SCAN+rVV10": 0.33, "HSE06-D3(BJ)": 0.18, "rev-vdW-DF2": 0.21, "RPBE": -0.12, "ωB97M-V": 0.3}, {"member": "HCl", "note": "F* + HCl → Cl* + HF. H goes to a bridging F of the same In atom.", "r²SCAN+rVV10": 0.07, "HSE06-D3(BJ)": 0.05, "rev-vdW-DF2": 0.05, "RPBE": 0.02, "ωB97M-V": 0.11}, {"member": "NbCl₅", "note": "F* + NbCl₅ → Cl* + NbFCl₄. Nb goes to a bridging F of the same In atom. No path was found."}, {"member": "SOCl₂", "note": "F* + SOCl₂ → Cl* + SOFCl. S goes to a bridging F of the same In atom. Its own record lists a doubt. It counts from the gas bound at another site.", "HSE06-D3(BJ)": 0.67, "rev-vdW-DF2": 0.37, "RPBE": 0.4, "ωB97M-V": 0.74}, {"member": "SiCl(CH₃)₃", "note": "F* + SiCl(CH₃)₃ → Cl* + SiF(CH₃)₃. Si goes to a bridging F of the same In atom.", "r²SCAN+rVV10": 0.29, "HSE06-D3(BJ)": 0.26, "rev-vdW-DF2": 0.26, "RPBE": 0.42, "ωB97M-V": 0.28}, {"member": "SiCl₂(CH₃)₂", "note": "F* + SiCl₂(CH₃)₂ → Cl* + SiFCl(CH₃)₂. Si goes to a bridging F of the same In atom. The Si–F bond forms before the path's start. A rough scan in DFT found no higher saddle on the way into that adduct.", "r²SCAN+rVV10": 0.24, "HSE06-D3(BJ)": 0.19, "rev-vdW-DF2": 0.17, "RPBE": 0.26, "ωB97M-V": 0.24}, {"member": "SiCl₃(CH₃)", "note": "F* + SiCl₃(CH₃) → Cl* + SiFCl₂(CH₃). Si goes to a bridging F of the same In atom.", "r²SCAN+rVV10": 0.35, "HSE06-D3(BJ)": 0.34, "rev-vdW-DF2": 0.31, "RPBE": 0.41, "ωB97M-V": 0.34}, {"member": "SiCl₄", "note": "F* + SiCl₄ → Cl* + SiFCl₃. Si goes to a bridging F of the same In atom.", "r²SCAN+rVV10": 0.34, "HSE06-D3(BJ)": 0.37, "rev-vdW-DF2": 0.34, "RPBE": 0.54, "ωB97M-V": 0.33}, {"member": "SiHCl(CH₃)₂", "note": "F* + SiHCl(CH₃)₂ → Cl* + SiHF(CH₃)₂. Si goes to a bridging F of the same In atom.", "r²SCAN+rVV10": 0.25, "HSE06-D3(BJ)": 0.23, "rev-vdW-DF2": 0.21, "RPBE": 0.29, "ωB97M-V": 0.21}, {"member": "SnCl₄", "note": "F* + SnCl₄ → Cl* + SnFCl₃. Sn goes to a bridging F of the same In atom. The Sn–F bond is already made at the path's start, and its forming may have a barrier. In r²SCAN+rVV10 this path's own products lie 0.5 eV above the saddle. No path was converged up to one of its minima, so a higher saddle may lie there. In r²SCAN+rVV10 another proposed path, which wasn't followed, has a saddle 0.5 eV lower. Its path's highest saddle is another motion's."}, {"member": "TiCl₄", "note": "F* + TiCl₄ → Cl* + TiFCl₃. Ti goes to a bridging F that isn't bonded to that In atom. No path was converged up to one of its minima, so a higher saddle may lie there. In r²SCAN+rVV10 another proposed path, which the kept run didn't follow, has a saddle 1.0 eV lower. Its path's highest saddle is another motion's."}]}, {"quantity": "the largest rise on the whole way from the reactants to the products, any desorption included, in eV", "methods_and_checks": ["A model of a step in thermal atomic layer etching. Materials and reagents are varied systematically, so this pair needn't be a known or workable etch. A star marks what is bound to the surface. Each gas is the one written molecule, though some would condense or form dimers, as those of Al and Ga do strongly. Plane-wave PAW DFT on slabs in the DFT code, with no zero-point terms. A learned potential proposed the structures, r²SCAN+rVV10 converged them, and any other method is a single point on those. This sort missed our check against the temperatures at which chlorosilanes begin to exchange Cl for F on fluoride powders, which tests only an order. Over 14 cases, the path's highest point over the free reagent in r²SCAN+rVV10 put 16 of 22 like pairs (73%) in the measured order, where the mark was 75% and chance gives 50%. No other reagent or sort of surface was tested. Si(CH₃)₄, which doesn't react, lay above SiCl₄ on 5 of the 5 fluorides that have both values, where the mark was 5 of 6. No single step's measured barrier was found. RPBE has no dispersion term, so can put a state that dispersion binds, as it does a large adsorbed molecule, far too high. The methods' agreement is therefore also counted without it. A search with twice the effort and another seed led DFT to a highest saddle or a product over 0.1 eV lower in 8 of 28 repeated cases (by up to 1.19 eV), and to another sort of outcome in 3. On bare oxides alone, it found a lower one in 4 of 7. "], "members": [{"member": "AlCl(CH₃)₂", "note": "F* + AlCl(CH₃)₂ → Cl* + AlF(CH₃)₂. Al goes to a bridging F of the same In atom. The Al–F bond is already made at the path's start, and its forming may have a barrier. In r²SCAN+rVV10 this path's own products lie 1.1 eV above the saddle. No path was converged up to one of its minima, so a higher saddle may lie there. Other bonds have also changed by the path's end. Another bond has changed by its saddle, so its barrier may be partly another reaction's. Other bonds changed too, so its value isn't this step's."}, {"member": "AlCl₂(CH₃)", "note": "F* + AlCl₂(CH₃) → Cl* + AlFCl(CH₃). Al goes to a bridging F that isn't bonded to that In atom. A path with no barrier was found. The rise from the adsorbed complex is unknown."}, {"member": "AlCl₃", "note": "F* + AlCl₃ → Cl* + AlFCl₂. Al goes to a bridging F that isn't bonded to that In atom. The Al–F bond is already made at the path's start, and its forming may have a barrier. In r²SCAN+rVV10 this path's own products lie 1.4 eV above the saddle. In r²SCAN+rVV10 another proposed path, which wasn't followed, has a saddle 0.3 eV lower. In r²SCAN+rVV10 it is the leaving molecule's desorption (with any later settling of the surface), after the exchange, from the most strongly bound state that a separate search found, into which no path was calculated. Along the path alone it's 1.98 eV. Its own record lists a doubt.", "r²SCAN+rVV10": 2.67, "HSE06-D3(BJ)": 2.5, "rev-vdW-DF2": 2.28, "RPBE": 1.25, "ωB97M-V": 2.55}, {"member": "BCl₃", "note": "F* + BCl₃ → Cl* + BFCl₂. B goes to a bridging F of the same In atom. DFT also followed a path whose top lies 0.59 eV lower. In r²SCAN+rVV10 it is the leaving molecule's desorption (with any later settling of the surface), after the exchange, from the most strongly bound state that a separate search found, into which no path was calculated. Along the path alone it's 0.33 eV. Its own record lists a doubt.", "r²SCAN+rVV10": 1.25, "HSE06-D3(BJ)": 1.24, "rev-vdW-DF2": 1.06, "RPBE": 0.4, "ωB97M-V": 1.21}, {"member": "CCl₄", "note": "F* + CCl₄ → Cl* + CFCl₃. C goes to a bridging F of the same In atom. Its path's highest saddle is another motion's."}, {"member": "GaCl₃", "note": "F* + GaCl₃ → Cl* + GaFCl₂. Ga goes to a bridging F of the same In atom. The Ga–F bond is already made at the path's start, and its forming may have a barrier. In r²SCAN+rVV10 this path's own products lie 1.1 eV above the saddle. No path was converged up to one of its minima, so a higher saddle may lie there. In r²SCAN+rVV10 it is the leaving molecule's desorption (with any later settling of the surface), after the exchange, from the most strongly bound state that a separate search found, into which no path was calculated. Along the path alone it's 1.85 eV. Its own record lists a doubt.", "r²SCAN+rVV10": 2.23, "HSE06-D3(BJ)": 2.17, "rev-vdW-DF2": 1.86, "RPBE": 1.22, "ωB97M-V": 2.17}, {"member": "GeCl₄", "note": "F* + GeCl₄ → Cl* + GeFCl₃. Ge goes to a bridging F of the same In atom. In r²SCAN+rVV10 it is the leaving molecule's desorption (with any later settling of the surface), after the exchange, from the most strongly bound state that a separate search found, into which no path was calculated. Along the path alone it's 0.36 eV.", "r²SCAN+rVV10": 0.76, "HSE06-D3(BJ)": 0.71, "rev-vdW-DF2": 0.53, "RPBE": 0.87, "ωB97M-V": 0.71}, {"member": "HCl", "note": "F* + HCl → Cl* + HF. H goes to a bridging F of the same In atom. In r²SCAN+rVV10 it is the leaving molecule's desorption (with any later settling of the surface), after the exchange, from the most strongly bound state that a separate search found, into which no path was calculated. Along the path alone it's 0.74 eV.", "r²SCAN+rVV10": 1.16, "HSE06-D3(BJ)": 1.05, "rev-vdW-DF2": 1.03, "RPBE": 0.7, "ωB97M-V": 1.02}, {"member": "NbCl₅", "note": "F* + NbCl₅ → Cl* + NbFCl₄. Nb goes to a bridging F of the same In atom. No path was found."}, {"member": "SOCl₂", "note": "F* + SOCl₂ → Cl* + SOFCl. S goes to a bridging F of the same In atom. Its own record lists a doubt. It counts from the gas bound at another site. ", "HSE06-D3(BJ)": 0.67, "rev-vdW-DF2": 0.37, "RPBE": 0.64, "ωB97M-V": 0.74}, {"member": "SiCl(CH₃)₃", "note": "F* + SiCl(CH₃)₃ → Cl* + SiF(CH₃)₃. Si goes to a bridging F of the same In atom. In r²SCAN+rVV10 it is the leaving molecule's desorption (with any later settling of the surface), after the exchange, from the most strongly bound state that a separate search found, into which no path was calculated. Along the path alone it's 0.58 eV.", "r²SCAN+rVV10": 0.73, "HSE06-D3(BJ)": 0.65, "rev-vdW-DF2": 0.54, "RPBE": 0.75, "ωB97M-V": 0.7}, {"member": "SiCl₂(CH₃)₂", "note": "F* + SiCl₂(CH₃)₂ → Cl* + SiFCl(CH₃)₂. Si goes to a bridging F of the same In atom. The Si–F bond forms before the path's start. A rough scan in DFT found no higher saddle on the way into that adduct. In r²SCAN+rVV10 it is the leaving molecule's desorption (with any later settling of the surface), after the exchange, from the most strongly bound state that a separate search found, into which no path was calculated. Along the path alone it's 0.44 eV.", "r²SCAN+rVV10": 0.67, "HSE06-D3(BJ)": 0.6, "rev-vdW-DF2": 0.48, "RPBE": 0.62, "ωB97M-V": 0.64}, {"member": "SiCl₃(CH₃)", "note": "F* + SiCl₃(CH₃) → Cl* + SiFCl₂(CH₃). Si goes to a bridging F of the same In atom. In r²SCAN+rVV10 it is the leaving molecule's desorption (with any later settling of the surface), after the exchange, from the most strongly bound state that a separate search found, into which no path was calculated. Along the path alone it's 0.35 eV.", "r²SCAN+rVV10": 0.62, "HSE06-D3(BJ)": 0.53, "rev-vdW-DF2": 0.42, "RPBE": 0.81, "ωB97M-V": 0.59}, {"member": "SiCl₄", "note": "F* + SiCl₄ → Cl* + SiFCl₃. Si goes to a bridging F of the same In atom. In r²SCAN+rVV10 it is the leaving molecule's desorption (with any later settling of the surface), after the exchange, from the most strongly bound state that a separate search found, into which no path was calculated. Along the path alone it's 0.34 eV.", "r²SCAN+rVV10": 0.44, "HSE06-D3(BJ)": 0.44, "rev-vdW-DF2": 0.34, "RPBE": 0.91, "ωB97M-V": 0.43}, {"member": "SiHCl(CH₃)₂", "note": "F* + SiHCl(CH₃)₂ → Cl* + SiHF(CH₃)₂. Si goes to a bridging F of the same In atom. In r²SCAN+rVV10 it is the leaving molecule's desorption (with any later settling of the surface), after the exchange, from the most strongly bound state that a separate search found, into which no path was calculated. Along the path alone it's 0.49 eV.", "r²SCAN+rVV10": 0.61, "rev-vdW-DF2": 0.43, "RPBE": 0.57, "ωB97M-V": 0.57}, {"member": "SnCl₄", "note": "F* + SnCl₄ → Cl* + SnFCl₃. Sn goes to a bridging F of the same In atom. The Sn–F bond is already made at the path's start, and its forming may have a barrier. In r²SCAN+rVV10 this path's own products lie 0.5 eV above the saddle. No path was converged up to one of its minima, so a higher saddle may lie there. In r²SCAN+rVV10 another proposed path, which wasn't followed, has a saddle 0.5 eV lower. Its path's highest saddle is another motion's. In r²SCAN+rVV10 it is the leaving molecule's desorption (with any later settling of the surface), after the exchange, from the most strongly bound state that a separate search found, into which no path was calculated. Along the path alone it's 1.66 eV. Its own record lists a doubt.", "r²SCAN+rVV10": 1.85, "HSE06-D3(BJ)": 1.54, "rev-vdW-DF2": 1.35, "RPBE": 0.49, "ωB97M-V": 1.69}, {"member": "TiCl₄", "note": "F* + TiCl₄ → Cl* + TiFCl₃. Ti goes to a bridging F that isn't bonded to that In atom. No path was converged up to one of its minima, so a higher saddle may lie there. In r²SCAN+rVV10 another proposed path, which the kept run didn't follow, has a saddle 1.0 eV lower. Its path's highest saddle is another motion's."}]}, {"quantity": "the saddle's energy from the gas, in eV", "methods_and_checks": ["A model of a step in thermal atomic layer etching. Materials and reagents are varied systematically, so this pair needn't be a known or workable etch. A star marks what is bound to the surface. Each gas is the one written molecule, though some would condense or form dimers, as those of Al and Ga do strongly. Plane-wave PAW DFT on slabs in the DFT code, with no zero-point terms. A learned potential proposed the structures, r²SCAN+rVV10 converged them, and any other method is a single point on those. This sort missed our check against the temperatures at which chlorosilanes begin to exchange Cl for F on fluoride powders, which tests only an order. Over 14 cases, the path's highest point over the free reagent in r²SCAN+rVV10 put 16 of 22 like pairs (73%) in the measured order, where the mark was 75% and chance gives 50%. No other reagent or sort of surface was tested. Si(CH₃)₄, which doesn't react, lay above SiCl₄ on 5 of the 5 fluorides that have both values, where the mark was 5 of 6. No single step's measured barrier was found. RPBE has no dispersion term, so can put a state that dispersion binds, as it does a large adsorbed molecule, far too high. The methods' agreement is therefore also counted without it. A search with twice the effort and another seed led DFT to a highest saddle or a product over 0.1 eV lower in 8 of 28 repeated cases (by up to 1.19 eV), and to another sort of outcome in 3. On bare oxides alone, it found a lower one in 4 of 7. "], "members": [{"member": "AlCl(CH₃)₂", "note": "F* + AlCl(CH₃)₂ → Cl* + AlF(CH₃)₂. Al goes to a bridging F of the same In atom. The Al–F bond is already made at the path's start, and its forming may have a barrier. In r²SCAN+rVV10 this path's own products lie 1.1 eV above the saddle. No path was converged up to one of its minima, so a higher saddle may lie there. Other bonds have also changed by the path's end. Another bond has changed by its saddle, so its barrier may be partly another reaction's. Its own record lists a doubt. Its saddle is very loose, or another motion's. ", "r²SCAN+rVV10": -1.33, "HSE06-D3(BJ)": -1.15, "rev-vdW-DF2": -0.98, "RPBE": 0.26, "ωB97M-V": -1.25}, {"member": "AlCl₂(CH₃)", "note": "F* + AlCl₂(CH₃) → Cl* + AlFCl(CH₃). Al goes to a bridging F that isn't bonded to that In atom. A path with no barrier was found. "}, {"member": "AlCl₃", "note": "F* + AlCl₃ → Cl* + AlFCl₂. Al goes to a bridging F that isn't bonded to that In atom. The Al–F bond is already made at the path's start, and its forming may have a barrier. In r²SCAN+rVV10 this path's own products lie 1.4 eV above the saddle. In r²SCAN+rVV10 another proposed path, which wasn't followed, has a saddle 0.3 eV lower. Its own record lists a doubt.", "r²SCAN+rVV10": -1.91, "HSE06-D3(BJ)": -1.77, "rev-vdW-DF2": -1.63, "RPBE": -0.48, "ωB97M-V": -1.85}, {"member": "BCl₃", "note": "F* + BCl₃ → Cl* + BFCl₂. B goes to a bridging F of the same In atom. DFT also followed a path whose top lies 0.59 eV lower. Its own record lists a doubt.", "r²SCAN+rVV10": -0.39, "HSE06-D3(BJ)": -0.35, "rev-vdW-DF2": -0.25, "RPBE": 0.36, "ωB97M-V": -0.38}, {"member": "CCl₄", "note": "F* + CCl₄ → Cl* + CFCl₃. C goes to a bridging F of the same In atom. Its path's highest saddle is another motion's."}, {"member": "GaCl₃", "note": "F* + GaCl₃ → Cl* + GaFCl₂. Ga goes to a bridging F of the same In atom. The Ga–F bond is already made at the path's start, and its forming may have a barrier. In r²SCAN+rVV10 this path's own products lie 1.1 eV above the saddle. No path was converged up to one of its minima, so a higher saddle may lie there. Its own record lists a doubt.", "r²SCAN+rVV10": -1.07, "HSE06-D3(BJ)": -0.85, "rev-vdW-DF2": -0.72, "ωB97M-V": -0.97}, {"member": "GeCl₄", "note": "F* + GeCl₄ → Cl* + GeFCl₃. Ge goes to a bridging F of the same In atom.", "r²SCAN+rVV10": -0.26, "HSE06-D3(BJ)": -0.25, "rev-vdW-DF2": -0.12, "RPBE": 0.74, "ωB97M-V": -0.17}, {"member": "HCl", "note": "F* + HCl → Cl* + HF. H goes to a bridging F of the same In atom.", "r²SCAN+rVV10": -0.33, "HSE06-D3(BJ)": -0.24, "rev-vdW-DF2": -0.25, "RPBE": 0.14, "ωB97M-V": -0.23}, {"member": "NbCl₅", "note": "F* + NbCl₅ → Cl* + NbFCl₄. Nb goes to a bridging F of the same In atom. No path was found."}, {"member": "SOCl₂", "note": "F* + SOCl₂ → Cl* + SOFCl. S goes to a bridging F of the same In atom. Its own record lists a doubt.", "r²SCAN+rVV10": -0.11, "HSE06-D3(BJ)": 0.07, "rev-vdW-DF2": -0.12, "RPBE": 0.64, "ωB97M-V": 0.09}, {"member": "SiCl(CH₃)₃", "note": "F* + SiCl(CH₃)₃ → Cl* + SiF(CH₃)₃. Si goes to a bridging F of the same In atom.", "r²SCAN+rVV10": -0.2, "HSE06-D3(BJ)": -0.18, "rev-vdW-DF2": -0.12, "RPBE": 0.75, "ωB97M-V": -0.18}, {"member": "SiCl₂(CH₃)₂", "note": "F* + SiCl₂(CH₃)₂ → Cl* + SiFCl(CH₃)₂. Si goes to a bridging F of the same In atom. The Si–F bond forms before the path's start. A rough scan in DFT found no higher saddle on the way into that adduct.", "r²SCAN+rVV10": -0.28, "HSE06-D3(BJ)": -0.3, "rev-vdW-DF2": -0.21, "RPBE": 0.62, "ωB97M-V": -0.26}, {"member": "SiCl₃(CH₃)", "note": "F* + SiCl₃(CH₃) → Cl* + SiFCl₂(CH₃). Si goes to a bridging F of the same In atom.", "r²SCAN+rVV10": -0.22, "HSE06-D3(BJ)": -0.19, "rev-vdW-DF2": -0.1, "RPBE": 0.81, "ωB97M-V": -0.21}, {"member": "SiCl₄", "note": "F* + SiCl₄ → Cl* + SiFCl₃. Si goes to a bridging F of the same In atom.", "r²SCAN+rVV10": -0.13, "HSE06-D3(BJ)": -0.1, "rev-vdW-DF2": 0.0, "RPBE": 0.91, "ωB97M-V": -0.12}, {"member": "SiHCl(CH₃)₂", "note": "F* + SiHCl(CH₃)₂ → Cl* + SiHF(CH₃)₂. Si goes to a bridging F of the same In atom.", "r²SCAN+rVV10": -0.28, "HSE06-D3(BJ)": -0.28, "rev-vdW-DF2": -0.21, "RPBE": 0.57, "ωB97M-V": -0.25}, {"member": "SnCl₄", "note": "F* + SnCl₄ → Cl* + SnFCl₃. Sn goes to a bridging F of the same In atom. The Sn–F bond is already made at the path's start, and its forming may have a barrier. In r²SCAN+rVV10 this path's own products lie 0.5 eV above the saddle. No path was converged up to one of its minima, so a higher saddle may lie there. In r²SCAN+rVV10 another proposed path, which wasn't followed, has a saddle 0.5 eV lower. Its path's highest saddle is another motion's."}, {"member": "TiCl₄", "note": "F* + TiCl₄ → Cl* + TiFCl₃. Ti goes to a bridging F that isn't bonded to that In atom. No path was converged up to one of its minima, so a higher saddle may lie there. In r²SCAN+rVV10 another proposed path, which the kept run didn't follow, has a saddle 1.0 eV lower. Its path's highest saddle is another motion's."}]}, {"quantity": "the adsorption energy, in eV", "methods_and_checks": ["A model of a step in thermal atomic layer etching. Materials and reagents are varied systematically, so this pair needn't be a known or workable etch. A star marks what is bound to the surface. Each gas is the one written molecule, though some would condense or form dimers, as those of Al and Ga do strongly. Plane-wave PAW DFT on slabs in the DFT code, with no zero-point terms. A learned potential proposed the structures, r²SCAN+rVV10 converged them, and any other method is a single point on those. This sort missed our check against the temperatures at which chlorosilanes begin to exchange Cl for F on fluoride powders, which tests only an order. Over 14 cases, the path's highest point over the free reagent in r²SCAN+rVV10 put 16 of 22 like pairs (73%) in the measured order, where the mark was 75% and chance gives 50%. No other reagent or sort of surface was tested. Si(CH₃)₄, which doesn't react, lay above SiCl₄ on 5 of the 5 fluorides that have both values, where the mark was 5 of 6. No single step's measured barrier was found. RPBE has no dispersion term, so can put a state that dispersion binds, as it does a large adsorbed molecule, far too high. The methods' agreement is therefore also counted without it. A search with twice the effort and another seed led DFT to a highest saddle or a product over 0.1 eV lower in 8 of 28 repeated cases (by up to 1.19 eV), and to another sort of outcome in 3. On bare oxides alone, it found a lower one in 4 of 7. "], "members": [{"member": "AlCl(CH₃)₂", "note": "F* + AlCl(CH₃)₂ → Cl* + AlF(CH₃)₂. The gas is bound as an adduct, by its Al to the surface's F. Its own record lists a doubt.", "r²SCAN+rVV10": -2.15, "HSE06-D3(BJ)": -2.15, "rev-vdW-DF2": -1.92, "RPBE": -1.18, "ωB97M-V": -2.1}, {"member": "AlCl₂(CH₃)", "note": "F* + AlCl₂(CH₃) → Cl* + AlFCl(CH₃). The gas is bound as an adduct, by its Al to the surface's F. Its own record lists a doubt.", "r²SCAN+rVV10": -2.46, "HSE06-D3(BJ)": -2.33, "rev-vdW-DF2": -2.19, "RPBE": -1.06, "ωB97M-V": -2.34}, {"member": "AlCl₃", "note": "F* + AlCl₃ → Cl* + AlFCl₂. The gas is bound as an adduct, by its Al to the surface's F. Its own record lists a doubt.", "r²SCAN+rVV10": -2.53, "HSE06-D3(BJ)": -2.42, "rev-vdW-DF2": -2.22, "RPBE": -1.11, "ωB97M-V": -2.42}, {"member": "BCl₃", "note": "F* + BCl₃ → Cl* + BFCl₂. The gas is bound as an adduct, by its B to the surface's F. Its own record lists a doubt.", "r²SCAN+rVV10": -1.2, "HSE06-D3(BJ)": -1.23, "rev-vdW-DF2": -1.02, "RPBE": -0.3, "ωB97M-V": -1.2}, {"member": "CCl₄", "note": "F* + CCl₄ → Cl* + CFCl₃. Its own record lists a doubt.", "r²SCAN+rVV10": -0.44, "HSE06-D3(BJ)": -0.4, "rev-vdW-DF2": -0.3, "RPBE": 0.32}, {"member": "GaCl₃", "note": "F* + GaCl₃ → Cl* + GaFCl₂. The gas is bound as an adduct, by its Ga to the surface's F. Its own record lists a doubt.", "r²SCAN+rVV10": -1.81, "HSE06-D3(BJ)": -1.7, "rev-vdW-DF2": -1.47, "RPBE": -0.57, "ωB97M-V": -1.71}, {"member": "GeCl₄", "note": "F* + GeCl₄ → Cl* + GeFCl₃. The gas is bound as an adduct, by its Ge to the surface's F.", "r²SCAN+rVV10": -0.59, "HSE06-D3(BJ)": -0.43, "rev-vdW-DF2": -0.33, "RPBE": 0.87, "ωB97M-V": -0.47}, {"member": "HCl", "note": "F* + HCl → Cl* + HF.", "r²SCAN+rVV10": -0.4, "HSE06-D3(BJ)": -0.29, "rev-vdW-DF2": -0.3, "RPBE": 0.12, "ωB97M-V": -0.34}, {"member": "NbCl₅", "note": "F* + NbCl₅ → Cl* + NbFCl₄. The gas is bound as an adduct, by its Nb to the surface's F.", "r²SCAN+rVV10": -1.63, "HSE06-D3(BJ)": -1.67, "rev-vdW-DF2": -1.39, "RPBE": -0.47, "ωB97M-V": -1.65}, {"member": "SOCl₂", "note": "F* + SOCl₂ → Cl* + SOFCl. Its own record lists a doubt.", "r²SCAN+rVV10": -0.63, "HSE06-D3(BJ)": -0.6, "rev-vdW-DF2": -0.49, "RPBE": 0.24, "ωB97M-V": -0.65}, {"member": "SiCl(CH₃)₃", "note": "F* + SiCl(CH₃)₃ → Cl* + SiF(CH₃)₃.", "r²SCAN+rVV10": -0.48, "HSE06-D3(BJ)": -0.44, "rev-vdW-DF2": -0.37, "RPBE": 0.33, "ωB97M-V": -0.46}, {"member": "SiCl₂(CH₃)₂", "note": "F* + SiCl₂(CH₃)₂ → Cl* + SiFCl(CH₃)₂.", "HSE06-D3(BJ)": -0.49, "rev-vdW-DF2": -0.38, "RPBE": 0.37, "ωB97M-V": -0.5}, {"member": "SiCl₃(CH₃)", "note": "F* + SiCl₃(CH₃) → Cl* + SiFCl₂(CH₃).", "r²SCAN+rVV10": -0.57, "HSE06-D3(BJ)": -0.53, "rev-vdW-DF2": -0.41, "RPBE": 0.4, "ωB97M-V": -0.55}, {"member": "SiCl₄", "note": "F* + SiCl₄ → Cl* + SiFCl₃.", "r²SCAN+rVV10": -0.47, "HSE06-D3(BJ)": -0.47, "rev-vdW-DF2": -0.34, "RPBE": 0.37, "ωB97M-V": -0.46}, {"member": "SiHCl(CH₃)₂", "note": "F* + SiHCl(CH₃)₂ → Cl* + SiHF(CH₃)₂.", "r²SCAN+rVV10": -0.53, "HSE06-D3(BJ)": -0.51, "rev-vdW-DF2": -0.42, "RPBE": 0.28, "ωB97M-V": -0.47}, {"member": "SnCl₄", "note": "F* + SnCl₄ → Cl* + SnFCl₃. The gas is bound as an adduct, by its Sn to the surface's F. Its own record lists a doubt.", "r²SCAN+rVV10": -1.65, "HSE06-D3(BJ)": -1.33, "rev-vdW-DF2": -1.2, "RPBE": 0.33, "ωB97M-V": -1.44}, {"member": "TiCl₄", "note": "F* + TiCl₄ → Cl* + TiFCl₃. The gas is bound as an adduct, by its Ti to the surface's F. Its own record lists a doubt.", "r²SCAN+rVV10": -1.78, "HSE06-D3(BJ)": -1.61, "rev-vdW-DF2": -1.37, "RPBE": 0.14, "ωB97M-V": -1.7}]}, {"quantity": "the reaction energy, in eV", "methods_and_checks": ["A model of a step in thermal atomic layer etching. Materials and reagents are varied systematically, so this pair needn't be a known or workable etch. A star marks what is bound to the surface. Each gas is the one written molecule, though some would condense or form dimers, as those of Al and Ga do strongly. Plane-wave PAW DFT on slabs in the DFT code, with no zero-point terms. A learned potential proposed the structures, r²SCAN+rVV10 converged them, and any other method is a single point on those. This sort missed our check against the temperatures at which chlorosilanes begin to exchange Cl for F on fluoride powders, which tests only an order. Over 14 cases, the path's highest point over the free reagent in r²SCAN+rVV10 put 16 of 22 like pairs (73%) in the measured order, where the mark was 75% and chance gives 50%. No other reagent or sort of surface was tested. Si(CH₃)₄, which doesn't react, lay above SiCl₄ on 5 of the 5 fluorides that have both values, where the mark was 5 of 6. No single step's measured barrier was found. RPBE has no dispersion term, so can put a state that dispersion binds, as it does a large adsorbed molecule, far too high. The methods' agreement is therefore also counted without it. A search with twice the effort and another seed led DFT to a highest saddle or a product over 0.1 eV lower in 8 of 28 repeated cases (by up to 1.19 eV), and to another sort of outcome in 3. On bare oxides alone, it found a lower one in 4 of 7. "], "members": [{"member": "AlCl(CH₃)₂", "note": "F* + AlCl(CH₃)₂ → Cl* + AlF(CH₃)₂. The surface after is in the lowest form that was found with the ligand on that atom, and not the path's own. Its own record lists a doubt.", "r²SCAN+rVV10": -0.53, "rev-vdW-DF2": -0.59, "RPBE": -0.42, "HSE06-D3(BJ)": -0.59, "ωB97M-V": -0.55}, {"member": "AlCl₂(CH₃)", "note": "F* + AlCl₂(CH₃) → Cl* + AlFCl(CH₃). Its own record lists a doubt.", "r²SCAN+rVV10": -0.56, "HSE06-D3(BJ)": -0.61, "rev-vdW-DF2": -0.61, "RPBE": -0.44, "ωB97M-V": -0.57}, {"member": "AlCl₃", "note": "F* + AlCl₃ → Cl* + AlFCl₂. Its own record lists a doubt.", "r²SCAN+rVV10": -0.55, "HSE06-D3(BJ)": -0.6, "rev-vdW-DF2": -0.59, "RPBE": -0.43, "ωB97M-V": -0.56}, {"member": "BCl₃", "note": "F* + BCl₃ → Cl* + BFCl₂. Its own record lists a doubt.", "r²SCAN+rVV10": -0.92, "HSE06-D3(BJ)": -0.98, "rev-vdW-DF2": -0.9, "RPBE": -0.75, "ωB97M-V": -0.95}, {"member": "CCl₄", "note": "F* + CCl₄ → Cl* + CFCl₃. Its own record lists a doubt.", "r²SCAN+rVV10": -0.58, "HSE06-D3(BJ)": -0.63, "rev-vdW-DF2": -0.51, "RPBE": -0.43}, {"member": "GaCl₃", "note": "F* + GaCl₃ → Cl* + GaFCl₂. Its own record lists a doubt.", "r²SCAN+rVV10": 0.03, "HSE06-D3(BJ)": -0.01, "rev-vdW-DF2": -0.01, "RPBE": 0.12, "ωB97M-V": 0.03}, {"member": "GeCl₄", "note": "F* + GeCl₄ → Cl* + GeFCl₃.", "r²SCAN+rVV10": -0.24, "HSE06-D3(BJ)": -0.27, "rev-vdW-DF2": -0.23, "RPBE": -0.12, "ωB97M-V": -0.23}, {"member": "HCl", "note": "F* + HCl → Cl* + HF.", "r²SCAN+rVV10": -0.31, "HSE06-D3(BJ)": -0.44, "rev-vdW-DF2": -0.35, "RPBE": -0.21, "ωB97M-V": -0.33}, {"member": "NbCl₅", "note": "F* + NbCl₅ → Cl* + NbFCl₄.", "r²SCAN+rVV10": -0.56, "HSE06-D3(BJ)": -0.58, "rev-vdW-DF2": -0.57, "RPBE": -0.48, "ωB97M-V": -0.61}, {"member": "SOCl₂", "note": "F* + SOCl₂ → Cl* + SOFCl. Its own record lists a doubt.", "r²SCAN+rVV10": -0.37, "HSE06-D3(BJ)": -0.46, "rev-vdW-DF2": -0.33, "RPBE": -0.2, "ωB97M-V": -0.49}, {"member": "SiCl(CH₃)₃", "note": "F* + SiCl(CH₃)₃ → Cl* + SiF(CH₃)₃.", "r²SCAN+rVV10": -0.71, "HSE06-D3(BJ)": -0.74, "rev-vdW-DF2": -0.71, "RPBE": -0.56, "ωB97M-V": -0.71}, {"member": "SiCl₂(CH₃)₂", "note": "F* + SiCl₂(CH₃)₂ → Cl* + SiFCl(CH₃)₂.", "r²SCAN+rVV10": -0.79, "HSE06-D3(BJ)": -0.81, "rev-vdW-DF2": -0.77, "RPBE": -0.62, "ωB97M-V": -0.79}, {"member": "SiCl₃(CH₃)", "note": "F* + SiCl₃(CH₃) → Cl* + SiFCl₂(CH₃).", "r²SCAN+rVV10": -0.84, "HSE06-D3(BJ)": -0.86, "rev-vdW-DF2": -0.81, "RPBE": -0.66, "ωB97M-V": -0.84}, {"member": "SiCl₄", "note": "F* + SiCl₄ → Cl* + SiFCl₃.", "r²SCAN+rVV10": -0.86, "HSE06-D3(BJ)": -0.88, "rev-vdW-DF2": -0.83, "RPBE": -0.68, "ωB97M-V": -0.85}, {"member": "SiHCl(CH₃)₂", "note": "F* + SiHCl(CH₃)₂ → Cl* + SiHF(CH₃)₂.", "r²SCAN+rVV10": -0.71, "HSE06-D3(BJ)": -0.74, "rev-vdW-DF2": -0.71, "RPBE": -0.55, "ωB97M-V": -0.71}, {"member": "SnCl₄", "note": "F* + SnCl₄ → Cl* + SnFCl₃. Its own record lists a doubt.", "r²SCAN+rVV10": 0.01, "HSE06-D3(BJ)": -0.01, "rev-vdW-DF2": -0.02, "RPBE": 0.09, "ωB97M-V": 0.02}, {"member": "TiCl₄", "note": "F* + TiCl₄ → Cl* + TiFCl₃. Its own record lists a doubt.", "r²SCAN+rVV10": -0.53, "HSE06-D3(BJ)": -0.59, "rev-vdW-DF2": -0.55, "RPBE": -0.46, "ωB97M-V": -0.57}], "agreement": {"margin": 0.03, "all methods but RPBE": {"on_each_member's_sign": {"agree": 15, "disagree": 0, "too_close_to_tell": 2}, "on_each_pair's_order": {"agree": 117, "disagree": 4, "too_close_to_tell": 15}}, "all methods": {"on_each_member's_sign": {"agree": 15, "disagree": 0, "too_close_to_tell": 2}, "on_each_pair's_order": {"agree": 117, "disagree": 5, "too_close_to_tell": 14}}, "rev-vdW-DF2 against r²SCAN+rVV10": {"on_each_member's_sign": {"agree": 15, "disagree": 0, "too_close_to_tell": 2}, "on_each_pair's_order": {"agree": 117, "disagree": 2, "too_close_to_tell": 17}, "mean_difference": -0.00412, "mean_absolute_difference_as_percent_of_the_mean_size": 5.6, "mean_absolute_difference_in_changes_between_members_as_percent_of_their_mean_size": 13.4}, "HSE06-D3(BJ) against r²SCAN+rVV10": {"on_each_member's_sign": {"agree": 15, "disagree": 0, "too_close_to_tell": 2}, "on_each_pair's_order": {"agree": 119, "disagree": 0, "too_close_to_tell": 17}, "mean_difference": -0.0459, "mean_absolute_difference_as_percent_of_the_mean_size": 8.6, "mean_absolute_difference_in_changes_between_members_as_percent_of_their_mean_size": 9.6}, "ωB97M-V against r²SCAN+rVV10": {"on_each_member's_sign": {"agree": 14, "disagree": 0, "too_close_to_tell": 2}, "on_each_pair's_order": {"agree": 107, "disagree": 0, "too_close_to_tell": 13}, "mean_difference": -0.0169, "mean_absolute_difference_as_percent_of_the_mean_size": 3.9, "mean_absolute_difference_in_changes_between_members_as_percent_of_their_mean_size": 9.6}, "RPBE against r²SCAN+rVV10": {"on_each_member's_sign": {"agree": 15, "disagree": 0, "too_close_to_tell": 2}, "on_each_pair's_order": {"agree": 117, "disagree": 0, "too_close_to_tell": 19}, "mean_difference": 0.131, "mean_absolute_difference_as_percent_of_the_mean_size": 24.4, "mean_absolute_difference_in_changes_between_members_as_percent_of_their_mean_size": 14.0}}}]}